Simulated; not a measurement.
{"formula": "C4H9N4Sb", "space_group": "P-1", "property": "refractive index and optical absorption", "method": {"name": "r²SCAN+rVV10 by independent particles, moved to HSE06's gap, without excitons, local fields, phonons or spin–orbit coupling", "program": "dft", "known_error": "In our tests on three crystals of molecules or rare-gas atoms the refractive index was 6 to 9% too high, partly because their relaxed cells are denser than the measured ones."}, "notes": ["Local fields, which are strong in a molecule or a molecular ion, would lower the index most along its bonds, and can halve the birefringence. If p, d or f levels of Sb form a band edge, spin–orbit coupling mixes them, which can brighten a weak or forbidden transition, though not one that parity forbids, and can shrink the spread between polarisations.", "The onsets rest on HSE06's gap, which is too narrow in such crystals, and leave out excitons, which lower a real edge and so take back much of that error, or reverse it. In our two tests, that gap lay 0.3 and 0.4 eV above the measured edge of absorption.", "Coordinates of k are in the reciprocal axes of the conventional cell.", "The remaining notes are on the crystal's structure and ground state.", "r²SCAN makes azides too stable beside N₂. So an azide can seem stable though the real one would release energy by giving off N₂.", "In a crystal of molecules, the gap in r²SCAN+rVV10 was typically 35 to 45% narrower than by G₀W₀ in our tests."], "structure": {"cell": {"a": 6.589, "b": 6.842, "c": 8.566, "alpha": 98.18, "beta": 97.39, "gamma": 102.18}, "sites": [["Sb", "2i", 0.1426, 0.3401, 0.0063], ["C", "2i", 0.0663, 0.7777, 0.3929], ["C", "2i", 0.2201, 0.7164, 0.2865], ["C", "2i", 0.3461, 0.585, 0.3679], ["C", "2i", 0.3708, 0.9056, 0.2572], ["N", "2i", 0.0613, 0.8605, 0.8652], ["N", "2i", 0.1009, 0.5987, 0.1334], ["N", "2i", 0.2012, 0.7808, 0.8328], ["N", "2i", 0.3308, 0.6995, 0.8041], ["H", "2i", -0.0232, 0.875, 0.3378], ["H", "2i", 0.0437, 0.3569, 0.5877], ["H", "2i", 0.151, 0.8635, 0.5087], ["H", "2i", 0.2429, 0.4436, 0.3833], ["H", "2i", 0.284, 1.0041, 0.2015], ["H", "2i", 0.4268, 0.6651, 0.4863], ["H", "2i", 0.4655, 0.5475, 0.299], ["H", "2i", 0.4655, 0.9939, 0.3689], ["H", "2i", 0.4771, 0.8621, 0.1777]], "relaxed_in": "r²SCAN+rVV10", "starting_structure": "a measured one from the Crystallography Open Database"}, "values": {"refractive_index_at_long_wavelengths": 1.8, "electronic_permittivity": 3.25, "refractive_index_at_589_nm": 1.85, "refractive_index_at_589_nm_by_polarisation": {"at 36° from c": 1.74, "at 37° from b": 1.76, "at 30° from a": 2.04}, "birefringence_at_long_wavelengths": 0.268, "birefringence_at_589_nm": 0.295, "abbe_number": 23, "onset_of_direct_absorption_at_1_per_μm_eV": 3.77, "onset_above_band_gap_eV": 0.24, "onset_of_direct_absorption_at_10_per_μm_eV": 4.77, "direct_absorption_at_589_nm_per_μm": 0, "efficiency_of_an_ideal_solar_cell_0.5_μm_thick_by_direct_absorption_percent": 0.4}, "ground_state": {"method": "r²SCAN+rVV10", "program": "dft", "energy_above_hull_meV_per_atom": 255, "magnetic_order": "none"}, "notes_on_the_results": {"notes": ["Every transition is moved up by 0.87 eV, which makes the least direct gap 3.68 eV, as in HSE06. The band gap in HSE06 is 3.52 eV, and without phonons nothing is absorbed between the two.", "The transition across r²SCAN+rVV10's least direct gap, at the zone-boundary point k = (0.5, 0, −0.5), is weak: its Kane energy 2|p|²/m is 0.12 eV, as a mean over polarisations. The first transition at that point whose mean Kane energy is 1 eV or more lies 1.43 eV higher.", "Some polarisation reaches 1 per μm at 3.69 eV, and at 4.06 eV all of them do, a spread of 0.37 eV. The first polarisation lies at 30° from c and the last at 27° from b, 78° apart.", "Up to 11 eV, the mean ε₂, smoothed by 0.1 eV, has 6 peaks, of which the lowest in energy and the most prominent are 0.68 at 4.2 eV, 4.0 at 5.8 eV, 4.2 at 6.4 eV and 4.1 at 7.2 eV.", "The remaining notes are on the crystal's structure and ground state.", "Its volume ends 6% smaller than in the measured structure from which it began. The calculation leaves out thermal and zero-point expansion."]}, "run_times": {"this_property": ["HSE06 single point with band energies (36 atoms, 30 k-points, bands at 8 k-points): 23 s on 16 vCPUs (AMD EPYC).", "r²SCAN+rVV10 single point with independent-particle optics (36 atoms, 48 k-points, 24-point k-mesh for the optics, 149 bands, k·p interpolation between the k-points): 23 s on 16 vCPUs (AMD EPYC).", "r²SCAN+rVV10 single point with independent-particle optics (36 atoms, 48 k-points, 1 k-point for the optics, 52 empty bands): 29 s on 16 vCPUs (Intel Xeon).", "Together these used 20 vCPU-minutes."]}}